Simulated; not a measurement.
{"formula": "Ce4N2Te2Se", "space_group": "C2/m", "property": "plasma frequency and Fermi velocity", "method": {"name": "r²SCAN+rVV10", "program": "The DFT code and BoltzTraP2 26.3.1", "known_error": "In our tests on 28 metals, its plasma frequencies missed the measured ones by 13% in the median and were mostly too high, most of all in the magnets Fe and FeSn, at 1.7 and 2.6 times the measured."}, "notes": ["BoltzTraP2 interpolated the bands from 770 irreducible k-points. The sums over the Fermi surface are at 300 K, without spin–orbit coupling. The plasma frequency is Drude's, unscreened. All electrons are taken to have one mean free path λ, which isn't calculated. Correlations that make electrons heavier are left out.", "These are the figures of the magnetic order that is given, and can change much with that order.", "Where Ce's 4f states lie at the Fermi level, their correlation can make the real velocity and plasma frequency far lower.", "The remaining notes are on the crystal's structure and ground state.", "r²SCAN leaves the 4f electron of trivalent Ce at the Fermi level, which can make an insulator a metal. A partly filled 4f shell has several states in r²SCAN, and a calculation can end in one that is up to 0.1 eV per atom above the lowest.", "r²SCAN+rVV10 can give a metal moments that are too large, or that the real one lacks, and can choose the wrong order."], "caution": "The crystal's structure or ground state is in some doubt; see the notes after the results.", "structure": {"cell": {"a": 15.772, "b": 4.1, "c": 7.647, "beta": 110.88}, "sites": [["Ce", "4i", 0.2127, 0, 0.1538], ["Ce", "4i", 0.462, 0, 0.2412], ["N", "4i", 0.3246, 0, 0.023], ["Te", "4i", 0.1332, 0, 0.5365], ["Se", "2a", 0, 0, 0]], "relaxed_in": "r²SCAN+rVV10", "starting_structure": "a calculated one from the Alexandria database"}, "values": {"plasma_frequency_eV": 0.83, "rms_fermi_velocity_1e5_m_per_s": 0.84, "resistivity_times_mean_free_path_1e-16_ohm_m2": 94.0, "lowest_plasma_frequency_eV": 0.36, "highest_plasma_frequency_eV": 1.25, "resistivity_times_mean_free_path_along_best_axis_1e-16_ohm_m2": 54.8, "resistivity_times_mean_free_path_along_worst_axis_1e-16_ohm_m2": 239, "spin_polarisation_of_current_percent": -6}, "ground_state": {"method": "r²SCAN+rVV10", "program": "dft", "energy_above_hull_meV_per_atom": 0, "magnetic_order": "ferromagnetic", "kind_of_order_is_decided_in_this_method": false}, "notes_on_the_results": {"notes": ["The plasma frequency is 1.25 eV along b, 0.61 at 22° from c and 0.36 at 14° from [101], with a root mean square of 0.83.", "The resistivity times λ is 54.8 × 10⁻¹⁶ Ω m² along b, 106 at 11° from [10−1] and 239 at 29° from [101], with a harmonic mean of 94.0.", "The mean plasma frequency is 0.57 eV for the majority spin and 0.61 eV for the minority spin, which add in squares. In these sums the two spins have 0.87 and 0.09 states per eV and atom, with root-mean-square velocities of 0.60 and 2.05 × 10⁵ m/s. With one relaxation time, the current's spin polarisation is 6%, in favour of the minority spin.", "The remaining notes are on the crystal's structure and ground state.", "The magnetic order is undecided, since the lowest states are too close to rank with confidence."]}, "run_times": {"this_property": ["r²SCAN+rVV10 single point with band energies, 5 runs (9 atoms, 576 k-points, spin-polarised): from 4.7 min (bands at 112 k-points) to 7.7 min (bands at 770 k-points) on 16 vCPUs, summing to 30 min.", "BoltzTraP2, band interpolation and Boltzmann transport, 3 runs (9 atoms, 7 bands): from 3 s (112 irreducible k-points) to 4 s (770 irreducible k-points) on 4 vCPUs, summing to 10 s.", "Together these used 8.0 vCPU-hours."]}}